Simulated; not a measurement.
{"series": "A free film of rock salt (Fm-3m) MgO with (210) faces, at its crystal's own lattice, bare", "what_changes": "the thickness", "about": "These values are gathered from the members' own records, and the series may have further members that aren't given here. A pair of members is compared in the methods that have both. The methods disagree on it if two put it in opposite orders, each by more than any stated margin, and it's otherwise too close to tell if one is within that margin. Signs are counted likewise. A percentage is null where the mean size is within the margin. Agreement between methods doesn't show that they're right.", "quantities": [{"quantity": "the mean surface energy of its two faces, in J/m²", "methods_and_checks": ["Single points, in VASP unless another code is named, on r²SCAN+rVV10 structures that the learned potential PET-MAD searched, at 0 K with static nuclei. One-shot HSE06 is HSE06's energy and levels on r²SCAN+rVV10's orbitals, without self-consistency. r²SCAN+rVV10's bare surface energies, as means over Wulff shapes, against 17 measured on oxides, nearly all by calorimetry on powders: 28% off on average (our mark is 25%), and 7 are too large in size; the changes between them are 79% off (mark 50%), and 37 of 49 go the right way. This missed our marks. The measurements disagree too: monoclinic ZrO2 has 3.45 J/m² by its heat of solution (Radha et al., 2009), and 1.93 by that of adsorbing water (Drazin and Castro, 2015). r²SCAN+rVV10's shifts of the outer atoms, against 18 from diffraction on TiO2, Al2O3, MgO and ZnO: 64% off on average (our mark is 40%), and 12 are too large in size; 16 of 18 have the right sign. This missed our marks. A search with twice the effort, from another seed, found a lower form, by over 0.02 J/m², in 0 of 40 bare films that keep their phase. The largest gain was 0.00 J/m², or 0% of their mean surface energy. The records give the forms so found, but a film with no such start may have missed as much."], "members": [{"member": "5 layers", "r²SCAN+rVV10": 2.145, "r²SCAN": 1.971, "PBEsol": 1.843, "LDA": 2.043, "one-shot HSE06": 1.847, "HSE06": 1.842}, {"member": "9 layers", "r²SCAN+rVV10": 2.054, "r²SCAN": 1.864, "PBEsol": 1.746, "LDA": 1.937, "one-shot HSE06": 1.737, "HSE06": 1.731}, {"member": "11 layers", "r²SCAN+rVV10": 2.06, "r²SCAN": 1.868, "PBEsol": 1.75, "LDA": 1.942, "one-shot HSE06": 1.742, "HSE06": 1.735}, {"member": "14 layers", "r²SCAN+rVV10": 2.06, "r²SCAN": 1.866, "PBEsol": 1.748, "LDA": 1.94, "one-shot HSE06": 1.739}, {"member": "16 layers", "r²SCAN+rVV10": 2.06, "r²SCAN": 1.866, "PBEsol": 1.748, "LDA": 1.939, "one-shot HSE06": 1.738}, {"member": "19 layers", "r²SCAN+rVV10": 2.06, "r²SCAN": 1.866, "PBEsol": 1.747, "LDA": 1.939, "one-shot HSE06": 1.739}, {"member": "26 layers", "r²SCAN+rVV10": 2.06, "r²SCAN": 1.865, "PBEsol": 1.747, "LDA": 1.938, "one-shot HSE06": 1.735}], "agreement": {"margin": 0.02, "all methods": {"on_each_member's_sign": {"agree": 7, "disagree": 0}, "on_each_pair's_order": {"agree": 6, "disagree": 0, "too_close_to_tell": 15}}, "r²SCAN against r²SCAN+rVV10": {"on_each_member's_sign": {"agree": 7, "disagree": 0}, "on_each_pair's_order": {"agree": 6, "disagree": 0, "too_close_to_tell": 15}, "mean_difference": -0.19, "mean_absolute_difference_as_percent_of_the_mean_size": 9.2, "mean_absolute_difference_in_changes_between_members_as_percent_of_their_mean_size": 26.7}, "PBEsol against r²SCAN+rVV10": {"on_each_member's_sign": {"agree": 7, "disagree": 0}, "on_each_pair's_order": {"agree": 6, "disagree": 0, "too_close_to_tell": 15}, "mean_difference": -0.31, "mean_absolute_difference_as_percent_of_the_mean_size": 15.0, "mean_absolute_difference_in_changes_between_members_as_percent_of_their_mean_size": 16.5}, "LDA against r²SCAN+rVV10": {"on_each_member's_sign": {"agree": 7, "disagree": 0}, "on_each_pair's_order": {"agree": 6, "disagree": 0, "too_close_to_tell": 15}, "mean_difference": -0.117, "mean_absolute_difference_as_percent_of_the_mean_size": 5.7, "mean_absolute_difference_in_changes_between_members_as_percent_of_their_mean_size": 26.0}, "one-shot HSE06 against r²SCAN+rVV10": {"on_each_member's_sign": {"agree": 7, "disagree": 0}, "on_each_pair's_order": {"agree": 6, "disagree": 0, "too_close_to_tell": 15}, "mean_difference": -0.317, "mean_absolute_difference_as_percent_of_the_mean_size": 15.3, "mean_absolute_difference_in_changes_between_members_as_percent_of_their_mean_size": 34.4}, "HSE06 against r²SCAN+rVV10": {"on_each_member's_sign": {"agree": 3, "disagree": 0}, "on_each_pair's_order": {"agree": 2, "disagree": 0, "too_close_to_tell": 1}, "mean_difference": -0.317, "mean_absolute_difference_as_percent_of_the_mean_size": 15.2, "mean_absolute_difference_in_changes_between_members_as_percent_of_their_mean_size": 24.2}}}, {"quantity": "the film's energy over the compound's usual crystal, in meV per cation", "methods_and_checks": ["Single points, in VASP unless another code is named, on r²SCAN+rVV10 structures that the learned potential PET-MAD searched, at 0 K with static nuclei. One-shot HSE06 is HSE06's energy and levels on r²SCAN+rVV10's orbitals, without self-consistency. r²SCAN+rVV10's bare surface energies, as means over Wulff shapes, against 17 measured on oxides, nearly all by calorimetry on powders: 28% off on average (our mark is 25%), and 7 are too large in size; the changes between them are 79% off (mark 50%), and 37 of 49 go the right way. This missed our marks. The measurements disagree too: monoclinic ZrO2 has 3.45 J/m² by its heat of solution (Radha et al., 2009), and 1.93 by that of adsorbing water (Drazin and Castro, 2015). r²SCAN+rVV10's shifts of the outer atoms, against 18 from diffraction on TiO2, Al2O3, MgO and ZnO: 64% off on average (our mark is 40%), and 12 are too large in size; 16 of 18 have the right sign. This missed our marks. A search with twice the effort, from another seed, found a lower form, by over 0.02 J/m², in 0 of 40 bare films that keep their phase. The largest gain was 0.00 J/m², or 0% of their mean surface energy. The records give the forms so found, but a film with no such start may have missed as much."], "members": [{"member": "5 layers", "r²SCAN+rVV10": 1049.5, "r²SCAN": 964.4, "PBEsol": 901.7, "LDA": 999.8, "one-shot HSE06": 903.9, "HSE06": 901.1}, {"member": "9 layers", "r²SCAN+rVV10": 558.2, "r²SCAN": 506.7, "PBEsol": 474.6, "LDA": 526.5, "one-shot HSE06": 472.3, "HSE06": 470.6}, {"member": "11 layers", "r²SCAN+rVV10": 458.2, "r²SCAN": 415.6, "PBEsol": 389.2, "LDA": 431.9, "one-shot HSE06": 387.3, "HSE06": 386.0}, {"member": "14 layers", "r²SCAN+rVV10": 360.0, "r²SCAN": 326.1, "PBEsol": 305.5, "LDA": 339.0, "one-shot HSE06": 303.9}, {"member": "16 layers", "r²SCAN+rVV10": 315.0, "r²SCAN": 285.3, "PBEsol": 267.3, "LDA": 296.4, "one-shot HSE06": 265.8}, {"member": "19 layers", "r²SCAN+rVV10": 265.3, "r²SCAN": 240.2, "PBEsol": 225.0, "LDA": 249.7, "one-shot HSE06": 223.9}, {"member": "26 layers", "r²SCAN+rVV10": 193.9, "r²SCAN": 175.5, "PBEsol": 164.3, "LDA": 182.4, "one-shot HSE06": 163.3}], "agreement": {"margin": 3.0, "all methods": {"on_each_member's_sign": {"agree": 7, "disagree": 0}, "on_each_pair's_order": {"agree": 21, "disagree": 0}}, "r²SCAN against r²SCAN+rVV10": {"on_each_member's_sign": {"agree": 7, "disagree": 0}, "on_each_pair's_order": {"agree": 21, "disagree": 0}, "mean_difference": -40.9, "mean_absolute_difference_as_percent_of_the_mean_size": 8.9, "mean_absolute_difference_in_changes_between_members_as_percent_of_their_mean_size": 8.1}, "PBEsol against r²SCAN+rVV10": {"on_each_member's_sign": {"agree": 7, "disagree": 0}, "on_each_pair's_order": {"agree": 21, "disagree": 0}, "mean_difference": -67.5, "mean_absolute_difference_as_percent_of_the_mean_size": 14.8, "mean_absolute_difference_in_changes_between_members_as_percent_of_their_mean_size": 14.0}, "LDA against r²SCAN+rVV10": {"on_each_member's_sign": {"agree": 7, "disagree": 0}, "on_each_pair's_order": {"agree": 21, "disagree": 0}, "mean_difference": -24.9, "mean_absolute_difference_as_percent_of_the_mean_size": 5.4, "mean_absolute_difference_in_changes_between_members_as_percent_of_their_mean_size": 4.7}, "one-shot HSE06 against r²SCAN+rVV10": {"on_each_member's_sign": {"agree": 7, "disagree": 0}, "on_each_pair's_order": {"agree": 21, "disagree": 0}, "mean_difference": -68.5, "mean_absolute_difference_as_percent_of_the_mean_size": 15.0, "mean_absolute_difference_in_changes_between_members_as_percent_of_their_mean_size": 13.8}, "HSE06 against r²SCAN+rVV10": {"on_each_member's_sign": {"agree": 3, "disagree": 0}, "on_each_pair's_order": {"agree": 3, "disagree": 0}, "mean_difference": -103.0, "mean_absolute_difference_as_percent_of_the_mean_size": 14.9, "mean_absolute_difference_in_changes_between_members_as_percent_of_their_mean_size": 12.9}}}, {"quantity": "the film's gap, in eV", "methods_and_checks": ["Single points, in VASP unless another code is named, on r²SCAN+rVV10 structures that the learned potential PET-MAD searched, at 0 K with static nuclei. One-shot HSE06 is HSE06's energy and levels on r²SCAN+rVV10's orbitals, without self-consistency. The crystals' ionisation energies in HSE06, one-shot or self-consistent, against 9 from photoemission on oxides and GaN: 7% off on average (our mark is 10%), and 3 are too large in size; the changes between them are 71% off (mark 50%), and 24 of 27 go the right way. This missed our marks. A search with twice the effort, from another seed, found a lower form, by over 0.02 J/m², in 0 of 40 bare films that keep their phase. The largest gain was 0.00 J/m², or 0% of their mean surface energy. The records give the forms so found, but a film with no such start may have missed as much. One-shot gaps are wider than self-consistent ones by 10% in TiO2, 32% in CeO2, and within 5% of them in our other compounds that had both."], "members": [{"member": "5 layers", "r²SCAN+rVV10": 3.26, "one-shot HSE06": 4.18, "HSE06": 4.15}, {"member": "9 layers", "r²SCAN+rVV10": 3.75, "one-shot HSE06": 4.66, "HSE06": 4.61}, {"member": "11 layers", "r²SCAN+rVV10": 3.81, "one-shot HSE06": 4.71, "HSE06": 4.65}, {"member": "14 layers", "r²SCAN+rVV10": 3.85, "one-shot HSE06": 4.75}, {"member": "16 layers", "r²SCAN+rVV10": 3.86, "one-shot HSE06": 4.77}, {"member": "19 layers", "r²SCAN+rVV10": 3.87, "one-shot HSE06": 4.78}, {"member": "26 layers", "r²SCAN+rVV10": 3.88, "one-shot HSE06": 4.78}], "agreement": {"margin": 0.05, "all methods": {"on_each_member's_sign": {"agree": 7, "disagree": 0}, "on_each_pair's_order": {"agree": 12, "disagree": 0, "too_close_to_tell": 9}}, "one-shot HSE06 against r²SCAN+rVV10": {"on_each_member's_sign": {"agree": 7, "disagree": 0}, "on_each_pair's_order": {"agree": 12, "disagree": 0, "too_close_to_tell": 9}, "mean_difference": 0.907, "mean_absolute_difference_as_percent_of_the_mean_size": 24.2, "mean_absolute_difference_in_changes_between_members_as_percent_of_their_mean_size": 4.2}, "HSE06 against r²SCAN+rVV10": {"on_each_member's_sign": {"agree": 3, "disagree": 0}, "on_each_pair's_order": {"agree": 2, "disagree": 0, "too_close_to_tell": 1}, "mean_difference": 0.863, "mean_absolute_difference_as_percent_of_the_mean_size": 23.9, "mean_absolute_difference_in_changes_between_members_as_percent_of_their_mean_size": 9.1}}}, {"quantity": "the crystal's ionisation energy through the film's faces, as their mean, in eV", "methods_and_checks": ["Single points, in VASP unless another code is named, on r²SCAN+rVV10 structures that the learned potential PET-MAD searched, at 0 K with static nuclei. One-shot HSE06 is HSE06's energy and levels on r²SCAN+rVV10's orbitals, without self-consistency. The crystals' ionisation energies in HSE06, one-shot or self-consistent, against 9 from photoemission on oxides and GaN: 7% off on average (our mark is 10%), and 3 are too large in size; the changes between them are 71% off (mark 50%), and 24 of 27 go the right way. This missed our marks. A search with twice the effort, from another seed, found a lower form, by over 0.02 J/m², in 0 of 40 bare films that keep their phase. The largest gain was 0.00 J/m², or 0% of their mean surface energy. The records give the forms so found, but a film with no such start may have missed as much. One-shot gaps are wider than self-consistent ones by 10% in TiO2, 32% in CeO2, and within 5% of them in our other compounds that had both."], "members": [{"member": "5 layers", "r²SCAN+rVV10": 5.35, "one-shot HSE06": 6.12, "HSE06": 5.94}, {"member": "9 layers", "r²SCAN+rVV10": 5.64, "one-shot HSE06": 6.42, "HSE06": 6.23}, {"member": "11 layers", "r²SCAN+rVV10": 5.68, "one-shot HSE06": 6.46, "HSE06": 6.26}, {"member": "14 layers", "r²SCAN+rVV10": 5.6, "one-shot HSE06": 6.38}, {"member": "16 layers", "r²SCAN+rVV10": 5.61, "one-shot HSE06": 6.39}, {"member": "19 layers", "r²SCAN+rVV10": 5.64, "one-shot HSE06": 6.42}, {"member": "26 layers", "r²SCAN+rVV10": 5.63, "one-shot HSE06": 6.41}], "agreement": {"margin": 0.05, "all methods": {"on_each_member's_sign": {"agree": 7, "disagree": 0}, "on_each_pair's_order": {"agree": 8, "disagree": 0, "too_close_to_tell": 13}}, "one-shot HSE06 against r²SCAN+rVV10": {"on_each_member's_sign": {"agree": 7, "disagree": 0}, "on_each_pair's_order": {"agree": 8, "disagree": 0, "too_close_to_tell": 13}, "mean_difference": 0.779, "mean_absolute_difference_as_percent_of_the_mean_size": 13.9, "mean_absolute_difference_in_changes_between_members_as_percent_of_their_mean_size": 2.7}, "HSE06 against r²SCAN+rVV10": {"on_each_member's_sign": {"agree": 3, "disagree": 0}, "on_each_pair's_order": {"agree": 2, "disagree": 0, "too_close_to_tell": 1}, "mean_difference": 0.587, "mean_absolute_difference_as_percent_of_the_mean_size": 10.6, "mean_absolute_difference_in_changes_between_members_as_percent_of_their_mean_size": 3.0}}}, {"quantity": "the mean surface stress, in N/m", "methods_and_checks": ["Single points, in VASP unless another code is named, on r²SCAN+rVV10 structures that the learned potential PET-MAD searched, at 0 K with static nuclei. One-shot HSE06 is HSE06's energy and levels on r²SCAN+rVV10's orbitals, without self-consistency. It hasn't been checked against measurements. A search with twice the effort, from another seed, found a lower form, by over 0.02 J/m², in 0 of 40 bare films that keep their phase. The largest gain was 0.00 J/m², or 0% of their mean surface energy. The records give the forms so found, but a film with no such start may have missed as much."], "members": [{"member": "5 layers", "r²SCAN+rVV10": 2.05}, {"member": "9 layers", "r²SCAN+rVV10": 1.47}, {"member": "11 layers", "r²SCAN+rVV10": 1.56}, {"member": "14 layers", "r²SCAN+rVV10": 1.54}, {"member": "16 layers", "r²SCAN+rVV10": 1.52}, {"member": "19 layers", "r²SCAN+rVV10": 1.55}, {"member": "26 layers", "r²SCAN+rVV10": 1.55}]}]}